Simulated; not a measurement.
{"formula": "Ba4B11O20F", "space_group": "Cmc2_1", "property": "relaxed structure and ground state", "method": {"name": "revPBE+D3", "program": "dft", "in_general": "The crystal is relaxed with density functional theory in a plane-wave PAW code, using revPBE+D3, with spin. That is revPBE, a GGA functional, with the D3(BJ) correction for dispersion forces. DFT starts from a learned potential's guess (PET-MAD or PET-OMat) where that lies near the starting structure, and from the starting structure too where the guess goes far. A few collinear magnetic orders are tried wherever a moment survives, and the relaxation keeps the starting symmetry unless such an order lowers it. All this is at 0 K, for perfectly ordered crystals, without zero-point energy, spin–orbit coupling or a Hubbard U."}, "structure": {"cell": {"a": 18.986, "b": 10.771, "c": 8.682}, "sites": [["Ba", "4a", 0, 0.0861, 0], ["Ba", "4a", 0, 0.3255, 0.37], ["Ba", "8b", 0.1737, 0.2507, 0.7068], ["B", "4a", 0, 0.3248, 0.7778], ["B", "8b", 0.0651, 0.4165, 0.0088], ["B", "8b", 0.1477, 0.2546, 0.1056], ["B", "8b", 0.1635, 0.1001, 0.3169], ["B", "8b", 0.1807, 0.0327, 0.0511], ["B", "8b", 0.1896, 0.4679, 0.0284], ["O", "4a", 0, 0.2389, 0.664], ["O", "4a", 0, 0.4774, 0.0502], ["O", "8b", 0.0632, 0.3657, 0.8463], ["O", "8b", 0.0796, 0.314, 0.1156], ["O", "8b", 0.1221, 0.4874, 0.5143], ["O", "8b", 0.1423, 0.1437, 0.0051], ["O", "8b", 0.1539, 0.0798, 0.4719], ["O", "8b", 0.1677, 0.0018, 0.2168], ["O", "8b", 0.1705, 0.2205, 0.2657], ["O", "8b", 0.2031, 0.3415, 0.0417], ["O", "8b", 0.2428, 0.4453, 0.5273], ["F", "4a", 0, 0.0851, 0.2952]], "relaxed_in": "revPBE+D3", "starting_structure": "a measured one from the Crystallography Open Database", "before_relaxation": {"space_group": "Cmc2_1", "cell": {"a": 18.811, "b": 10.715, "c": 8.603}, "sites": [["Ba", "4a", 0, 0.0865, 0], ["Ba", "4a", 0, 0.3266, 0.3717], ["Ba", "8b", 0.1743, 0.2508, 0.7132], ["B", "4a", 0, 0.3301, 0.7835], ["B", "8b", 0.0645, 0.4166, 0.0134], ["B", "8b", 0.1469, 0.2542, 0.1118], ["B", "8b", 0.1617, 0.0993, 0.3238], ["B", "8b", 0.1805, 0.0322, 0.059], ["B", "8b", 0.1903, 0.4664, 0.0361], ["O", "4a", 0, 0.2413, 0.6697], ["O", "4a", 0, 0.4785, 0.0554], ["O", "8b", 0.0621, 0.3686, 0.8509], ["O", "8b", 0.079, 0.3133, 0.1162], ["O", "8b", 0.1223, 0.4896, 0.5211], ["O", "8b", 0.143, 0.1431, 0.0106], ["O", "8b", 0.1534, 0.0794, 0.4788], ["O", "8b", 0.1665, 0.0025, 0.2238], ["O", "8b", 0.168, 0.2201, 0.2725], ["O", "8b", 0.2033, 0.3413, 0.0495], ["O", "8b", 0.2431, 0.4474, 0.5357], ["F", "4a", 0, 0.0881, 0.2976]]}}, "values": {"volume_Å3_per_atom": 12.33, "density_g_per_cm3": 3.77, "formation_energy_eV_per_atom": -2.649, "band_gap_eV": 5.26, "least_direct_gap_eV": 5.26, "magnetic_order": "none"}, "measured": ["Measured at an unlisted temperature: a = 18.811 Å, b = 10.715 Å and c = 8.603 Å (Wu et al., Journal of the American Chemical Society, 2013; COD 4119492). The relaxed volume is 2.4% larger. In the measured cell, the relaxed fractional coordinates put every atom within 0.06 Å of its measured place."], "notes_on_the_results": {"notes": ["Relaxed Ba₄B₁₁O₂₀F: space group Cmc2_1, 72 atoms in the primitive cell, 12.33 Å³ per atom, 3.77 g/cm³", "Neighbours: Ba1 has 2 F at 2.56 Å and 9 O at 2.77 to 3.51 Å [3 more O at 3.78 to 3.81 Å]. Ba2 has 7 O (4 at 2.64 to 2.72 and 3 at 3.16 to 3.22 Å) and 1 F at 2.67 Å [4 more O at 3.54 to 3.55 Å]. Ba3 has 10 O at 2.72 to 3.32 Å [2 more O at 3.84 Å]. B1, B4 and B6 have 3 O at 1.35 to 1.41 Å. B2, B3 and B5 have 4 O at 1.44 to 1.51 Å. O1 has 1 B at 1.35 Å and 4 Ba (1 at 2.72, 2 at 3.32 and 1 at 3.35 Å). O2, O3, O7, O8 and O11 have 2 B at 1.37 to 1.51 Å (117 to 127° apart) and 1 Ba at 2.64 to 2.92 Å. O4 has 2 B at 1.45 and 1.47 Å (118° apart) and 2 Ba at 2.68 and 3.05 Å. O5 and O10 have 2 B at 1.37 to 1.51 Å (116 to 121° apart) and 2 Ba at 2.92 to 3.20 Å. O6 has 2 B at 1.46 and 1.48 Å (118° apart) and 2 Ba at 2.77 and 2.90 Å. O9 has 2 B at 1.38 and 1.50 Å (120° apart) and 1 Ba at 3.02 Å. F has 3 Ba (2 at 2.56 and 1 at 2.67 Å). The shortest Ba–B distance is 3.21 Å.", "DFT ends in this structure both from the starting structure and from a learned potential's guess.", "Formation energy: −2.649 eV per atom, from bcc Ba (space group Im-3m), α-rhombohedral B (space group R-3m), O₂ molecules and F₂ molecules.", "Magnetism: no moments survive from a start with parallel spins.", "Band gap (revPBE+D3): 5.26 eV, direct, at Γ. The valence bands are as high at a point near k = (1, 0, 0.22), to within 0.01 eV. Here k is in the reciprocal axes of the conventional cell."]}, "run_times": {"this_calculation": ["The learned potential PET-MAD, first guess at the structure, which DFT may not use (72 atoms): 32 s on 4 vCPUs (AMD EPYC).", "revPBE+D3 single point, 3 runs (72 atoms): from 28 s to 69 s (both of those: 16 k-points, spin-polarised) on 16 vCPUs (Intel Xeon), summing to 2.6 min.", "revPBE+D3 relaxation, 2 runs (72 atoms): 36 s (8 k-points, 6 steps) and 78 s (16 k-points, 8 steps) on 16 vCPUs.", "revPBE+D3 single point with band energies, 2 runs (72 atoms, 16 k-points): 30 s (bands at 26 k-points) and 1.7 min (bands at 40 k-points) on 16 vCPUs.", "s-dftd3, D3 dispersion energies at several volumes (72 atoms): 1 s on 4 vCPUs (AMD EPYC).", "Together these used 1.8 vCPU-hours."]}}